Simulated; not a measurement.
{"formula": "Li2PbOsCl8", "space_group": "P-1", "property": "Mössbauer parameters", "of": {"nucleus": "189Os"}, "method": {"name": "r²SCAN+rVV10", "program": "dft", "known_error": "These runs use the DFT code's usual PAW data, as the ground state did."}, "notes": ["The parameters are for atoms at rest. Velocities are for the γ ray of 36.2 keV. The coupling is eQVzz, for the ground level's tabulated quadrupole moment Q of +860 mb (Stone, IAEA, INDC(NDS)-0833, 2021).", "The hyperfine field rests on the calculated magnetic order, leaves out its orbital and dipolar parts, which can be as large, and isn't given as a value. It has hardly been tested at this nucleus, and may be several times off.", "The isomer shift is against a source of ¹⁸⁹Ir, from the density at the nucleus by a straight line that is fitted to the measured shifts of 5 sites. So few sites, none of them in an alloy, make the known error itself unsure, and three of them are complex ions, which we calculated in salts of our own choice. We haven't compared this nucleus's calculated couplings with measured ones.", "Spin–orbit coupling is left out, which can move the gradients at and beside Pb and Os. In our tests it moved some heavy elements' by next to nothing, and Bi's in Bi₂Se₃ by over half.", "The gradients are those of the magnetic state, whose order, uneven filling of the orbitals or slight distortion can give a site a gradient or an asymmetry that the structure's symmetry forbids.", "The gradient at Os depends on how its open d shell is filled, which spin–orbit coupling, left out here, can change. In our tests on four salts of Fe with nearly degenerate d orbitals, the splittings were mostly 1.6 to 3 times too large.", "The remaining notes are on the crystal's structure and ground state.", "Without a U, the gap in r²SCAN+rVV10 of a compound with moments on an open d shell can be several times too narrow.", "The magnetic orders were compared without spin–orbit coupling, which is strong on Os, and can change which is lowest.", "r²SCAN+rVV10 can choose the wrong magnetic order, or give one to a crystal that really has none."], "values": {"sites": {"Os": {"isomer_shift_mm_per_s": 1.0, "quadrupole_coupling_mm_per_s": 18.78, "Vzz_1e21_V_per_m2": 26.4, "asymmetry": 0.76, "Vzz_axis": "at 26° to its shortest bond (to Cl)", "contact_hyperfine_field_T": null}}}, "structure": {"cell": {"a": 6.13, "b": 6.35, "c": 8.103, "alpha": 67.67, "beta": 89.1, "gamma": 79.63}, "sites": [["Li", "2i", 0.4672, 0.3233, 0.1927], ["Pb", "1a", 0, 0, 0], ["Os", "1b", 0, 0, 0.5], ["Cl", "2i", 0.0778, 0.2693, 0.2188], ["Cl", "2i", 0.142, 0.2122, 0.6405], ["Cl", "2i", 0.3457, 0.7739, 0.5209], ["Cl", "2i", 0.4343, 0.7258, 0.0723]], "relaxed_in": "r²SCAN+rVV10", "starting_structure": "a calculated one from the Alexandria database"}, "ground_state": {"method": "r²SCAN+rVV10", "program": "dft", "energy_above_hull_meV_per_atom": 56, "magnetic_order": "antiferromagnetic"}, "notes_on_the_results": {"notes": ["At Os the calculation gives a contact hyperfine field of size 53.0 T.", "By Löwdin's projections in the DFT code, Os's d orbitals hold 6.38 electrons, and dxy + dx²−y² − (dxz + dyz)/2 − dz² is +0.57, with z along the axis of Vzz. These counts move charge from anions to cations, so they compare only between sites with like neighbours, and to about 0.03 electron. A positive imbalance makes Vzz more positive, but uneven p orbitals, which aren't counted, often outweigh it."]}, "run_times": {"this_property": ["r²SCAN+rVV10 single point with electric field gradients (24 atoms, 72 k-points, spin-polarised): 49 s on 16 vCPUs (Intel Xeon).", "r²SCAN+rVV10 single point (24 atoms, 72 k-points, spin-polarised): 2.1 min on 16 vCPUs (Intel Xeon).", "Together these used 47 vCPU-minutes."]}}